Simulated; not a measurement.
{"fragment": "CH3C(C)CH2", "formula": "C4H5", "face": "D0₂₃-ZrAl₃(110)", "about": "Part of a network of reactions for the thermal atomic layer deposition of ZrAl3 on itself. The slab was cut from the crystal at rev-vdW-DF2's lattice (a = 4.007, c = 17.296 Å), and is 8.6 Å thick, with its lowest 57% of atoms held and Al outermost. In rev-vdW-DF2 it had the lowest surface energy of 26 endings of 5 low-index faces that aren't polar, each in its smallest cell, at chemical potentials midway between those of the film's equilibria with its two neighbouring solids. In rev-vdW-DF2's tests of this slab with Cl, CO and an adatom, a finer k-mesh than the energies' moved an energy of adsorption by up to 0.03 eV (1.9%), a wider cell (where the site was the same) by 0.01 eV (0.7%), and more held layers by 0.05 eV (3.6%), where the percentages are of those energies' mean size. The film is taken to be this form of the crystal, though it may grow in another, or be amorphous.", "method": "Plane-wave PAW DFT. rev-vdW-DF2 made the structures and vibrations, from starts that learned potentials proposed, and r²SCAN+rVV10, optB88-vdW and RPBE are single points on those structures. optB88-vdW is close kin to rev-vdW-DF2, so their agreement shows little, and RPBE has no dispersion, so it binds large fragments too weakly. A star marks what is adsorbed. Each fragment is alone in its cell on a clean face, where a film that grows is crowded and rough. Energies are electronic, with no zero-point energy unless they say so. The slab is Al66Zr18, with its lowest 48 atoms held, in a cell of 1.47 nm² by 25 Å, with a dipole correction. Its k-mesh is 2×2 shifted for structures and 3×3 shifted for energies, which are extrapolated from a Gaussian smearing of 0.2 eV. Each energy had a search for lower electronic states. rev-vdW-DF2's also tested for a magnet, and the other methods have spin only where it found one. Free molecules and solids were relaxed in rev-vdW-DF2 too, in cells and meshes of their own, and each method has one cutoff for them and the slab. Atoms count as bonded within 1.22 times the sum of their covalent radii plus 0.1 Å, and hollows of different stacking aren't told apart. Wavenumbers are with the slab held still, so by the reduced mass the stretch of a bond to one of its atoms is too low, by up to about half where that atom is much the lighter.", "search": "The learned potential PET-MAD relaxed 112 starts, which were made by docking it at random sites. It then tried 64 changes to the lowest. Another learned potential relaxed 144 more starts. DFT relaxed 2 of the proposed structures.", "known_errors": ["Against 9 binding energies of H, O and small molecules on Ru, Rh and Ir, derived from measurements, the mean absolute error was 0.33 eV (29% of the mean size) in rev-vdW-DF2, 0.49 (43%) in r²SCAN+rVV10, 0.33 (29%) in optB88-vdW and 0.29 (25%) in RPBE. In rev-vdW-DF2, all of them were too strong. RPBE's error is mostly that of NH₃ and two alkanes, which it binds too weakly or not at all. In rev-vdW-DF2, 7 differences between them of over 0.2 eV (0.61 on average) were 25% off, and 100% had the right sign. So rev-vdW-DF2 missed our pass mark (0.2 eV and 25%, with differences under 50% off and 85% right in sign). Trends between faces are barely tested. No measured case had a halogen, a precursor or a large ligand, or was on Mo or a compound.", "A random 75 early fragments were searched again, about three times as hard and from another seed. In rev-vdW-DF2 that found a state over 0.1 eV lower (3% of a mean formation energy) in 6 of them, by at most 0.8 eV. The larger ones among them had had about 50 to 65 starts on PET-MAD, where later ones have 112."], "first_starts_that_became_something_else_on_PET-MAD": {"cyclo[C(CH3)CCH2]*": 5}, "formation_energy_eV": {"reaction": "4 CH4(g) → CH3C(C)CH2* + 5.5 H2(g)", "rev-vdW-DF2": 3.76, "r²SCAN+rVV10": 4.32, "optB88-vdW": 3.67, "RPBE": 5.06, "range": "1.39 eV, 33% of their mean size (0.65 eV without RPBE)", "signs": "agree"}, "in_rev-vdW-DF2": {"bonded": "C to 2 Al and 1 Zr; C to 1 Al", "bonds_to_the_slab_Å": {"C1–Al(s)": [1.97, 1.99], "C1–Zr(s)": [2.46], "C3–Al(s)": [2.1]}, "own_bonds_Å": {"C1–C2": 1.4, "C2–C3": 1.49, "C3–H4": 1.1, "C3–H5": 1.1, "C2–C6": 1.52, "C6–H7": 1.1, "C6–H8": 1.11, "C6–H9": 1.1}, "bader_charge_e": -2.2, "bader_charges_e": {"C1": -1.57, "C2": -0.07, "C3": -0.56, "H4": 0.0, "H5": 0.0, "C6": -0.0, "H7": -0.02, "H8": 0.02, "H9": -0.0}, "work_function_eV": {"clean": 4.21, "with_it": 4.07}, "d_band_centre_of_the_bonded_atoms_when_clean_eV": 1.24, "largest_move_of_a_slab_atom_Å": 0.24, "poses_and_their_eV_above_it_on_the_structures_mesh": [["C to 2 Al and 1 Zr; C to 1 Al", 0.0], ["C to 2 Al and 1 Zr; C to 1 Al", 0.13]], "structure_Å": "C1 0.00 0.00 0.63; C2 -0.78 0.81 1.47; C3 -0.50 2.23 1.78; H4 0.57 2.49 1.70; H5 -0.90 2.55 2.75; C6 -1.86 0.19 2.33; H7 -2.68 0.89 2.56; H8 -1.40 -0.06 3.30; H9 -2.27 -0.73 1.90; Zr(s) -0.98 0.88 -1.46; Al(s) 1.73 0.45 -0.19; Al(s) -0.43 -1.78 -0.13; Al(s) -1.37 3.33 0.22"}, "run_times": ["a search for a fragment's poses with the learned potential PET-MAD (93 atoms): 788 s on 16 vCPUs (AMD EPYC).", "relaxations with a learned potential, and not DFT (93 atoms): 17 s on one shared H100.", "rev-vdW-DF2 relaxation of a slab, 3 runs (84 to 93 atoms): 34 to 192 s each on 16 vCPUs (AMD EPYC, Intel Xeon).", "rev-vdW-DF2 single point on a slab, with a search for lower electronic states, 3 runs (84 to 93 atoms): 63 to 272 s each on 16 vCPUs (AMD EPYC, Intel Xeon).", "r²SCAN+rVV10 single point on a slab, with a search for lower electronic states, 2 runs (84 to 93 atoms): 99 to 112 s each on 16 vCPUs (AMD EPYC).", "optB88-vdW single point on a slab, with a search for lower electronic states, 2 runs (84 to 93 atoms): 42 to 56 s each on 16 vCPUs (AMD EPYC).", "RPBE single point on a slab, with a search for lower electronic states, 2 runs (84 to 93 atoms): 31 to 63 s each on 16 vCPUs (AMD EPYC).", "rev-vdW-DF2 force constants of an adsorbate by finite differences in the DFT code, 2 runs (93 atoms): 371 to 446 s each on 16 vCPUs (AMD EPYC, Intel Xeon)."]}